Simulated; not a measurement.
{"material": "amorphous Ge₁₅Te₇₈Se₇", "nominal_atomic_percent": {"Ge": 15.0, "Se": 7.0, "Te": 78.0}, "how_its_cells_were_made": "A learned potential (a NEP) cooled 6 melts of about 100 atoms (starting temperature 1200 K) at 0.7 K/ps, under 0.3 GPa, and another, PET-MAD, annealed them. VASP, in r²SCAN+rVV10 without spin, then relaxed each glass's atoms and volume at 0 K. The melts were cooled under a load, which was chosen to bring six trial glasses near their measured densities. So fast a quench leaves more disorder than a real glass has, and the composition may really crystallise or unmix.", "cell": "Number 6 of 6. One cell's values scatter about the glass's.", "atoms_in_the_cell": {"Ge": 15, "Se": 7, "Te": 78}, "structure": {"method": "A learned potential's quench, last relaxed in r²SCAN+rVV10 by our DFT code.", "cubic_cell_side_angstrom": 15.218, "positions_angstrom": {"Ge": [[13.41, 9.24, 2.65], [10.63, 7.29, 3.79], [12.41, 7.22, 13.73], [11.38, 1.2, 2.62], [9.04, 12.95, 11.3], [13.7, 9.44, 6.27], [6.97, 3.69, 14.6], [7.0, 11.21, 3.7], [13.72, 7.81, 0.61], [14.18, 10.23, 13.29], [1.0, 11.63, 0.98], [10.18, 10.05, 13.35], [7.96, 14.34, 2.89], [13.15, 4.54, 2.15], [1.39, 0.06, 0.06]], "Se": [[14.62, 8.2, 4.44], [14.21, 11.44, 2.45], [11.16, 9.58, 3.32], [0.38, 9.07, 14.9], [9.25, 13.49, 13.63], [14.99, 5.9, 1.39], [9.04, 4.04, 13.6]], "Te": [[13.45, 1.0, 7.25], [7.31, 4.71, 1.72], [5.41, 4.08, 8.89], [7.49, 4.96, 10.66], [4.97, 4.91, 13.32], [2.95, 8.07, 3.04], [5.58, 10.26, 5.72], [3.27, 11.59, 8.96], [10.1, 10.62, 10.8], [13.44, 13.22, 10.85], [12.63, 4.62, 13.43], [9.06, 12.64, 4.52], [9.0, 6.77, 9.14], [13.15, 2.19, 0.98], [6.01, 1.24, 14.4], [2.19, 1.85, 5.16], [3.09, 6.07, 10.45], [6.23, 10.37, 9.89], [6.82, 1.26, 11.7], [13.56, 3.8, 4.65], [1.88, 11.63, 5.34], [12.65, 15.1, 12.87], [1.37, 4.39, 4.15], [2.02, 2.53, 0.72], [13.29, 8.45, 11.62], [5.93, 5.98, 7.03], [3.13, 10.75, 2.57], [9.55, 1.75, 11.96], [9.03, 3.05, 8.04], [12.47, 3.85, 8.89], [5.94, 12.94, 2.0], [11.37, 8.69, 7.25], [7.48, 9.11, 2.22], [5.16, 9.11, 14.63], [0.11, 2.15, 11.84], [5.77, 1.28, 6.17], [7.88, 0.47, 7.8], [11.68, 6.2, 5.89], [3.51, 13.84, 5.34], [11.11, 5.69, 10.58], [1.78, 7.82, 12.19], [15.0, 4.7, 9.67], [3.4, 9.96, 12.53], [7.32, 1.45, 3.85], [2.41, 6.1, 6.39], [0.46, 0.44, 8.75], [2.31, 2.36, 7.84], [0.67, 12.22, 7.92], [8.08, 7.49, 4.37], [3.62, 7.86, 8.46], [0.38, 12.06, 12.07], [13.18, 11.95, 5.78], [3.18, 14.75, 11.43], [14.48, 0.17, 4.73], [3.83, 7.03, 0.52], [14.15, 14.28, 14.97], [9.81, 7.5, 13.7], [11.68, 11.71, 8.06], [3.34, 13.98, 14.11], [15.05, 6.38, 7.41], [12.17, 14.2, 3.71], [1.56, 14.07, 2.36], [10.88, 2.75, 4.63], [0.15, 4.14, 13.87], [7.68, 10.29, 7.55], [0.3, 9.32, 8.14], [12.16, 11.04, 14.73], [4.41, 1.6, 2.09], [10.32, 14.82, 10.02], [2.9, 2.26, 11.57], [8.2, 11.33, 14.47], [6.45, 12.98, 10.85], [6.41, 7.02, 12.33], [8.06, 4.37, 5.84], [9.39, 0.48, 1.12], [10.97, 5.87, 1.63], [4.61, 13.8, 7.94], [4.72, 4.32, 2.61]]}}, "density": {"method": "The volume that VASP's r²SCAN+rVV10 gave after the learned potential's quench.", "known_error": "It was about 4% under the measured density in 32 chalcogenide glasses and films.", "g_per_cm3": 5.46}, "thermal_conductivity": {"method": "Calculated by the harmonic theory of Allen and Feldman, in r²SCAN+rVV10 without spin, by our plane-wave PAW DFT code. That relaxed the cell's atoms again at its volume, to 0.003 eV/Å, and found its force constants by perturbation theory, at 300 eV and Γ. They were interpolated to 4×4×4 wavevectors. The long-ranged forces of the Born charges are left out in this cell, where the filled and empty levels at that k-point, which may be a defect's, lie within 0.5 eV, and the levels there are smeared by 0.05 eV. A mode's diffusivity sums its couplings to the others by the heat flux, and we gave that sum's delta function a Gaussian's standard deviation of 0.26 meV, which is four spacings of the lower half of the modes. The modes have Bose–Einstein statistics, and the structure is frozen at every temperature. Anharmonicity, the long free paths of sound waves, any electrons' heat and a film's interfaces are left out.", "known_error": "It usually reads low, and it failed its check on changes. For about 35 chalcogenide glasses and films at room temperature, it gave a median of about 0.75 of the measured value, and 0.6 to 1.15 for eight in ten. Most bulk selenides read about 0.7, as did Ge₂Sb₂Te₅, the best-measured film, while one laboratory's films and two Te-rich glasses mostly read high. It followed the changes among bulk Ge–Ga–Se glasses, but among like tellurides it did worse than assuming none. Other temperatures are unchecked, and many such glasses soften or crystallise below 600 K.", "at_300_k_w_per_m_k": 0.118, "along_x_y_and_z_at_300_k_w_per_m_k": [0.114, 0.128, 0.11], "by_temperature_w_per_m_k": {"100 K": 0.112, "150 K": 0.115, "200 K": 0.117, "250 K": 0.117, "300 K": 0.118, "400 K": 0.118, "500 K": 0.118, "600 K": 0.118}}, "run_times": ["r²SCAN+rVV10 relaxation, perturbation theory and Allen–Feldman sums in our DFT code (100 atoms): 3,412 s on 16 vCPUs (AMD EPYC)."]}